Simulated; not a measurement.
{"formula": "Ca2ZrS4", "space_group": "Pbam", "property": "surface energy and band edges", "of": {"face": "(0 1 0)", "termination": "S, with Ca at 0.24 Å beneath it as cut"}, "method": {"name": "r²SCAN on a slab, with HSE06 for the band edges that are marked so", "program": "dft", "known_error": "In our tests on ten faces, ionisation energies were on average 0.4 eV off in HSE06 and 0.8 in r²SCAN, and up to 1.1 and 1.7 too low (MgO), and seven faces' affinities 0.3 and 0.4 eV off on average, and up to 0.9 and 1.2; the surface energy is untested."}, "notes": ["The band edges are the crystal's own, and leave out the face's states in the gap.", "The cut breaks 22.1 Ca–S (2.80 to 3.35 Å) bonds per nm², for the two new faces together.", "The slab is bare and stoichiometric. A learned potential (PET-OMat) chose its cut and starting positions, from which r²SCAN relaxed it, with its middle held. A reconstruction may have been missed.", "The remaining notes are on the crystal's structure and ground state.", "The gap in r²SCAN is typically 20 to 30% too narrow, by our tests."], "structure": {"cell": {"a": 6.999, "b": 11.764, "c": 3.888}, "sites": [["Ca", "4g", 0.0943, 0.3169, 0], ["Zr", "2b", 0, 0, 0.5], ["S", "4g", 0.238, 0.0453, 0], ["S", "4h", 0.1213, 0.7965, 0.5]], "relaxed_in": "r²SCAN", "starting_structure": "a calculated one from the Alexandria database", "slab": {"atoms": 28, "thickness_A": 23.5, "surface_cell": {"a": 3.89, "b": 7.0, "gamma": 90.0}}}, "values": {"surface_energy_J_per_m2": 0.71, "ionisation_energy_eV": 5.06, "electron_affinity_eV": 3.45, "ionisation_energy_hse06_eV": 5.41, "electron_affinity_hse06_eV": 3.24, "gap_at_face_eV": 1.38, "empty_surface_states_below_conduction_bottom_eV": 0.22, "tensile_surface_stress_averaged_over_directions_N_per_m": -0.3, "outer_atoms_move_out_from_slab_middle_A": {"S": -0.1}}, "ground_state": {"method": "r²SCAN", "program": "dft", "energy_above_hull_meV_per_atom": 23, "magnetic_order": "none"}, "notes_on_the_results": {"notes": ["Another cut of this face gives 0.6 J/m², as the mean of its two sides.", "The remaining notes are on the crystal's structure and ground state.", "Another structure of this formula, one from our own calculations in space group Cmmm, lies 21 meV per atom below the crystal."]}, "run_times": {"this_property": ["The learned potential PET-OMat, first guess at the structure, which DFT may not use (14 atoms): 10 s on 4 vCPUs (AMD EPYC).", "The learned potential PET-OMat, screening and relaxations of candidate slabs, 3 runs (at most 128 atoms): from 32 s (1 face) to 9.8 min (12 faces) on 16 vCPUs, summing to 12 min.", "r²SCAN relaxation in a fixed cell, 7 runs (cell with vacuum): from 9 s (14 atoms, 15 k-points, 4 steps) to 38 s (84 atoms, 4 k-points, 6 steps) on 16 vCPUs, summing to 2.7 min.", "r²SCAN relaxation in a fixed cell (14 atoms, 15 k-points, cell with vacuum, 5 steps): 20 s on 4 vCPUs (Intel Xeon).", "r²SCAN single point, 6 runs (cell with vacuum): from 12 s (28 atoms, 18 k-points) to 52 s (84 atoms, 6 k-points) on 16 vCPUs, summing to 2.1 min.", "r²SCAN single point, 10 runs: from 10 s (14 atoms, 54 k-points) to 33 s (28 atoms, 12 k-points, cell with vacuum) on 4 vCPUs (Intel Xeon), summing to 3.0 min.", "r²SCAN single point with band energies, 4 runs (cell with vacuum): from 27 s (28 atoms, 18 k-points, bands at 26 k-points) to 2.2 min (42 atoms, 12 k-points, bands at 21 k-points) on 16 vCPUs, summing to 4.3 min.", "r²SCAN single point with band energies, 2 runs (14 atoms, 30 k-points, bands at 1 k-point): 8 s each on 4 vCPUs (Intel Xeon).", "HSE06 single point with band energies (14 atoms, 30 k-points, bands at 1 k-point): 11 s on 16 vCPUs (AMD EPYC).", "HSE06 single point, 4 runs (cell with vacuum): from 14 s (14 atoms, 8 k-points) to 1.9 min (28 atoms, 8 k-points) on 16 vCPUs, summing to 3.2 min.", "Together these used 6.7 vCPU-hours.", "These runs were for 4 cuts of its faces together."]}}